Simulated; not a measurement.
{"formula": "HgCl", "space_group": "I4/mmm", "property": "an insulator's optical gap, which is its quasiparticle gap less the exciton's binding", "method": {"name": "G₀W₀ with the Bethe–Salpeter equation, starting from the crystal as relaxed in r²SCAN+rVV10", "program": "dft", "as_run": ["Optical gap by G₀W₀ and the Bethe–Salpeter equation, in the DFT code, from r²SCAN's states on its structure from r²SCAN+rVV10. Spin–orbit coupling, phonons and the ions' screening are left out."], "by_quantity": ["optical gap: G₀W₀ and the Bethe–Salpeter equation, for the lowest exciton, which may be dark or indirect; estimated for the indirect exciton, with the direct one at 3.96 eV"], "in_general": "The lowest singlet exciton's binding energy is taken off G₀W₀'s gap from r²SCAN, which copper can make 1 eV too low. Spin–orbit coupling, phonons and the ions' screening are left out. The result missed 45 measured optical gaps above 3 eV by 0.4 eV on average, against HSE06's 0.8. It was 0.3 eV too high in d⁰ and f⁰ oxides under 5 eV, probably partly because our basis is incomplete, and averaged 0.3 too low above 5 eV. The DFT code calculates the quasiparticle levels and solves the equation. Our own scripts extrapolate both in k-points and basis, subtract the binding from the gap, and use the Wannier–Mott formula for an exciton that is too wide.", "caveats": ["No parameter was fitted to measurement, but r²SCAN is G₀W₀'s usual start here because it came nearest to measured gaps in tests, which may have included this crystal."]}, "notes": ["Optical gap by G₀W₀ and the Bethe–Salpeter equation, in the DFT code, from r²SCAN's states on its structure from r²SCAN+rVV10. Spin–orbit coupling, phonons and the ions' screening are left out."], "values": {"optical_gap_by_G₀W₀_and_the_Bethe–Salpeter_equation_in_eV": "3.42 (estimated for the indirect exciton, with the direct one at 3.96 eV)", "energy_of_the_lowest_direct_exciton_by_G₀W₀_and_the_Bethe–Salpeter_equation_in_eV": 3.96, "excess_of_the_least_direct_gap_over_the_band_gap_by_G₀W₀_before_the_exciton_in_eV": 0.54, "binding_energy_of_the_exciton_that_the_optical_gap_counts_in_eV": 0.57, "band_gap_by_G₀W₀_before_the_exciton_in_eV": 3.99, "is_found_to_have_a_dark_or_weak_lowest_exciton_with_no_bright_line_within_0.4_eV_(counted_as_no_if_its_brightness_isn't_calculated)": false}, "structure": {"cell": {"a": 4.411, "c": 11.014}, "sites": [["Hg", "4e", 0, 0, 0.1161], ["Cl", "4e", 0, 0, 0.3389]], "relaxed_in": "r²SCAN+rVV10", "starting_structure": "a measured one from the Crystallography Open Database"}, "notes_on_the_results": {"notes": ["Band gap by G₀W₀: 3.99 eV, indirect, from the zone-boundary point k = (0.5, 0, 0.5) to a point near k = (0, 0, 0.73). The least direct gap is 4.53 eV, at a point near k = (0, 0, 0.85). Here k is in the reciprocal axes of the conventional cell.", "On r²SCAN's bands, all moved by one shift, the equation binds the lowest singlet exciton by 0.60 eV below the least direct gap, with an electronic permittivity of 4.47 in the random-phase approximation, after numerical corrections to the 0.52 and 0.51 eV that meshes of 125 and 243 k-points give. On G₀W₀'s own levels, by a run on a coarse mesh, that becomes 0.57 eV.", "The lowest singlet is bright.", "Optical gap: 3.42 eV, with a numerical error of about 0.13 eV. That is an estimate of the indirect exciton's energy. Only the direct exciton is calculated, which lies at 3.96 eV, and the indirect one is taken to be bound as strongly. A compact exciton gains less from an indirect gap, so the real edge may lie somewhat higher. Light makes an indirect exciton only with a phonon, so absorption begins weakly."], "on_the_method": {"caveats": ["Optical gap: 3.42 eV, with a numerical error of about 0.13 eV. That is an estimate of the indirect exciton's energy."], "uncertainty_of_the_calculation": {"optical gap": "0.13 eV"}}}, "run_times": {"this_calculation": ["G₀W₀@r²SCAN quasiparticle energies with their ground state, 6 runs (4 atoms): from 46 s (16 k-points, 270 bands, 100 eV screening cutoff) to 11 min (16 k-points, 1,047 bands, 260 eV screening cutoff) on 4 vCPUs (Intel Xeon), summing to 21 min.", "r²SCAN+rVV10 single point with band energies (4 atoms, 75 k-points, bands at 3 k-points): 3 s on 4 vCPUs (Intel Xeon).", "r²SCAN single point, 2 runs (4 atoms): 3 s (75 k-points) and 11 s (400 k-points) on 4 vCPUs (Intel Xeon).", "r²SCAN single point with band energies, 7 runs (4 atoms): from 3 s (75 k-points, bands at 3 k-points) to 21 s (400 k-points, bands at 53 k-points) on 4 vCPUs (Intel Xeon), summing to 85 s.", "r²SCAN DFPT permittivity and Born charges with their ground state (4 atoms, 128 k-points, 128-point k-mesh for the field's response in a reduced basis, 3,080-point k-mesh for the sum of the electric susceptibility): 7.9 min on 4 vCPUs (Intel Xeon).", "BSE@r²SCAN singlet and triplet excitons with their ground state and RPA screening, 4 runs (4 atoms): from 8 s (5×5×5 k-mesh, 6 valence and 2 conduction bands, 86 empty bands in the screening, 50 eV screening cutoff) to 95 s (5×5×5 k-mesh, 17 valence and 12 conduction bands, 281 empty bands in the screening, 110 eV screening cutoff) on 16 vCPUs (AMD EPYC), summing to 2.7 min.", "BSE@G₀W₀@r²SCAN singlet exciton with its quasiparticle energies and ground state (4 atoms, 5×5×5 k-mesh, 6 valence and 2 conduction bands, 243 empty bands in the screening, 100 eV screening cutoff): 85 s on 16 vCPUs (Intel Xeon).", "r²SCAN+SOC single point with band energies (4 atoms, 75 k-points, with a search for the band edges over many further k-points): 16 s on 16 vCPUs (Intel Xeon).", "Together these used 3.2 vCPU-hours."]}}